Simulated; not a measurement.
{"formula": "K2PbSnCl6", "space_group": "R3", "property": "Mössbauer parameters", "of": {"nucleus": "119Sn"}, "method": {"name": "r²SCAN+rVV10", "program": "dft", "known_error": "In our tests its isomer shifts missed 27 measured ones by 0.12 mm/s on average, and its splittings were typically a quarter off, and too large for tin(II)."}, "notes": ["The parameters are for atoms at rest. Velocities are for the γ ray of 23.87 keV. The splitting has the sign of eQVzz, for the excited level's tabulated quadrupole moment Q of −132 mb (Stone, IAEA, INDC(NDS)-0833, 2021).", "The isomer shift is against CaSnO₃ or SnO₂, from the density at the nucleus by a straight line that is fitted to the measured shifts of 27 sites. How well it ranks similar crystals hasn't been tested.", "Spin–orbit coupling is left out, which can move the gradients at and beside Pb and Sn. In our tests it moved some heavy elements' by next to nothing, and Bi's in Bi₂Se₃ by over half.", "The remaining notes are on the crystal's structure and ground state.", "Without spin–orbit coupling, the gap in r²SCAN+rVV10 of a halide of Tl or Pb is typically about 10% too narrow.", "With spin–orbit coupling a gap in r²SCAN+rVV10 is usually too narrow, so it needn't be nearer the real one than the gap without."], "structure": {"cell": {"a": 7.818, "c": 17.817}, "sites": [["K", "3a", 0, 0, 0], ["K", "3a", 0, 0, 0.5006], ["Pb", "3a", 0, 0, 0.2287], ["Sn", "3a", 0, 0, 0.7281], ["Cl", "9b", 0.0708, 0.3768, 0.7987], ["Cl", "9b", 0.08, 0.7002, 0.3024]], "relaxed_in": "r²SCAN+rVV10", "starting_structure": "a calculated one from the Alexandria database"}, "values": {"sites": {"Sn": {"isomer_shift_mm_per_s": 4.11, "quadrupole_splitting_mm_per_s": 0.39, "Vzz_1e21_V_per_m2": -4.75, "asymmetry": 0, "Vzz_axis": "along c"}}}, "ground_state": {"method": "r²SCAN+rVV10", "program": "dft", "energy_above_hull_meV_per_atom": 45, "magnetic_order": "none"}, "notes_on_the_results": {"notes": ["By Löwdin's projections, Sn's valence shell holds 1.90 s and 1.36 p electrons, of which the p orbital along the axis of Vzz holds 0.49 electrons, and the two across it 0.44 each on average. These counts move charge from anions to cations, so they compare only between sites with like neighbours, and to about 0.03 electron. In our tests an imbalance of under 0.2 electron followed the gradient poorly. In a few test crystals an s electron was worth about +3.6 mm/s of shift, and a p electron −0.4."]}, "run_times": {"this_property": ["r²SCAN+rVV10 single point with electric field gradients (10 atoms, 5×5×5 k-mesh): 33 s on 4 vCPUs (Intel Xeon).", "r²SCAN+rVV10 single point (10 atoms, 5×5×5 k-mesh): 20 s on 4 vCPUs (AMD EPYC).", "Together these used 3.5 vCPU-minutes."]}}